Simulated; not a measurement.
{"reaction": "BCl2(NHiPr) → BCl2 + NHiPr", "what": "Loss of NHiPr from dichloro(isopropylamino)borane as a radical, in the gas", "ligands": {"NHiPr": "isopropylamido"}, "about": "Each species is calculated as one uncharged molecule in vacuum, in its lowest form found, whatever its form in a real solid, liquid or vapour. Molecules are chosen to fill series, and some have never been made.", "series": ["Loss of NHiPr from MCl2(NHiPr) as a radical, in the gas", "Loss of X from BCl2X as a radical, in the gas"], "method": {"program": "The DFT code, in Gaussian basis sets, with all electrons and scalar relativity (X2C).", "structures": "Shapes, conformers and spins were searched with the learned potential OrbMol-v2. The lowest few of each spin were then relaxed in PBE0-D3(BJ), which also gave the harmonic vibrations. That used x2c-TZVPPall on C and H, and the energies' basis on other atoms.", "energies": "Single points on those structures, each with a search for lower electronic states, in x2c-TZVPPall (quadruple zeta from K on) with added diffuse functions, and with no counterpoise correction. Open shells are unrestricted, and so is a singlet where that lowers it. Each species has the spin that is lowest in ωB97M-V, which is the main method. ωB97M(2) is a double hybrid.", "CCSD(T)": "On restricted Hartree–Fock orbitals, in x2c-TZVPPall, plus MP2's change on going to x2c-QZVPPall with added diffuse functions. Hf to Hg instead have cc-pwCVTZ-PP and cc-pwCVQZ-PP, with core potentials. The valence is correlated, with any shells just under it, and the rest is frozen. It isn't extrapolated to a complete basis.", "thermal_terms": "An ideal gas at 1 bar, of rigid rotors with PBE0-D3(BJ)'s unscaled harmonic vibrations. The entropy of modes under about 100 cm⁻¹ is damped by Grimme's formula. Only one conformer counts, so entropies and free energies of floppy molecules are rough. All the methods share these terms, and the spin–orbit shift.", "charges_and_bond_orders": "Intrinsic charges and spin populations come from the DFT code's own form of intrinsic atomic orbitals, and bond orders are Wiberg–Mayer indices in similar orbitals.", "spin_orbit_coupling": "Only degenerate radicals' first-order lowering is counted, from their PBE0 orbitals, or for a free atom from the DFT code's built-in PBE atom."}, "check_against_measurements": "This reaction counts as unchecked, as the check had too few cases like it. On 36 measured main-group bond enthalpies (nearly all to H, halogens or alkyls, and none of them to Ga or In), ωB97M-V is off by a mean of 10 kJ/mol (3.1%), and passes the marks that were set beforehand.", "check_of_the_search": "Of 139 random reactions that were searched again, with 2.5 times the effort and other random starts, 0 of 263 species and 2 of 32 saddles came out over 4 kJ/mol lower. The largest fall in a barrier was 41 kJ/mol (13%). The reaction enthalpies moved by a mean of 0.1 kJ/mol (0.04%). That leaves out 1 whose repeat hadn't ended.", "products_less_reactants": {"enthalpy_at_298_K_kJ_per_mol": {"ωB97M-V": 557.6, "PBE0-D3(BJ)": 535.8, "r²SCAN-D4": 514.5, "ωB97M(2)": 558.3, "CCSD(T)": 549.0}, "agreement": "The 5 values agree on its sign. They span 44 kJ/mol, or 8% of ωB97M-V's.", "its_parts_kJ_per_mol": {"ωB97M-V electronic energy": 576.1, "spin–orbit shift": 0.0, "PBE0-D3(BJ) zero-point energy": -21.6, "heating to 298 K": 3.1}, "PBE0-D3(BJ)_entropy_at_298_K_J_per_mol_K": 195, "ωB97M-V_Gibbs_energy_at_1_bar_kJ_per_mol": {"298 K": 499, "500 K": 458, "700 K": 417}, "D3(BJ)_dispersion's_part_of_PBE0's_value_kJ_per_mol": 10.6}, "the_broken_bond_in_PBE0-D3(BJ)": {"ligand": "NHiPr", "distances_Å": {"B–N": 1.382}, "bond_order": 1.34, "relaxed_force_constant_N_per_m": 689, "ligand's_intrinsic_charge_e": 0.01, "ligand's_Bader_charge_e": -0.68, "electronic_energy_to_part_the_unrelaxed_fragments_kJ_per_mol": 567, "their_relaxation_afterwards_kJ_per_mol": {"the rest": -7, "the ligand": -7}}, "ceilings_on_the_rate": {"method": "A rough ceiling, as no path was searched: the equilibrium constant, times the rate at which the two products would rejoin if every collision of hard spheres 5 Å across did so, and at most kT/h. A barrier to rejoining, a change of spin or the need to line up makes the real rate lower, perhaps by powers of ten. It's the forward rate alone, in the high-pressure limit, so a small molecule at a reactor's pressure can be far slower, and a surface far faster. The rates aren't checked against measurements, and an error of 10 kJ/mol changes one 8-fold at 300 °C. The methods share their entropies, whose error can be tenfold too, and isn't in the spread.", "200 °C": {"log10_of_the_rate_per_s": {"ωB97M-V": -41.4, "PBE0-D3(BJ)": -39.0, "r²SCAN-D4": -36.6, "ωB97M(2)": -41.5, "CCSD(T)": -40.4}, "spread_across_methods_in_powers_of_ten": 4.8, "in_ωB97M-V": {"set_by": "the products' parting", "ΔH_kJ_per_mol": 557, "log10_of_the_prefactor_of_exp(−ΔH/RT)_per_s": 20.1}}, "300 °C": {"log10_of_the_rate_per_s": {"ωB97M-V": -30.6, "PBE0-D3(BJ)": -28.6, "r²SCAN-D4": -26.7, "ωB97M(2)": -30.7, "CCSD(T)": -29.8}, "spread_across_methods_in_powers_of_ten": 4.0, "in_ωB97M-V": {"set_by": "the products' parting", "ΔH_kJ_per_mol": 557, "log10_of_the_prefactor_of_exp(−ΔH/RT)_per_s": 20.1}}, "400 °C": {"log10_of_the_rate_per_s": {"ωB97M-V": -23.1, "PBE0-D3(BJ)": -21.4, "r²SCAN-D4": -19.7, "ωB97M(2)": -23.1, "CCSD(T)": -22.4}, "spread_across_methods_in_powers_of_ten": 3.4, "in_ωB97M-V": {"set_by": "the products' parting", "ΔH_kJ_per_mol": 556, "log10_of_the_prefactor_of_exp(−ΔH/RT)_per_s": 20.1}}}, "species": [{"species": "BCl2(NHiPr)", "name": "dichloro(isopropylamino)borane", "formula": "C3H8BCl2N", "spin": "singlet", "starts_relaxed": {"by the learned potential": 32, "by DFT, until clearly higher": 1}, "in_PBE0-D3(BJ)": {"bonds_to_the_centre": [{"ligand": "Cl", "count": 2, "distances_Å": {"B–Cl": 1.764}, "bond_order": 1.11, "relaxed_force_constant_N_per_m": 329, "ligand's_intrinsic_charge_e": -0.12}, {"ligand": "NHiPr", "count": 1, "distances_Å": {"B–N": 1.382}, "bond_order": 1.34, "relaxed_force_constant_N_per_m": 689, "ligand's_intrinsic_charge_e": 0.01}], "angles_degrees": {"Cl–B–Cl": [119], "Cl–B–N": [120, 122]}, "centre's_charge_e": {"intrinsic": 0.23, "Bader": 2.13}, "dipole_moment_D": 3.21, "highest_filled_level_eV": -7.87, "orbital_gap_eV": 7.53, "zero_point_energy_kJ_per_mol": 312.1, "entropy_at_298_K_J_per_mol_K": 387, "strongest_harmonic_infrared_bands_[cm⁻¹,km/mol]": [[658, 76], [945, 223], [1180, 61], [1310, 67], [1540, 318]], "atoms_Å": "B 0.000 0.000 0.000; Cl 1.137 -0.802 1.085; Cl -1.727 -0.096 0.363; C 2.119 2.384 -1.597; C 1.777 0.903 -1.604; C 1.944 0.290 -2.985; N 0.422 0.694 -1.117; H 1.455 2.938 -2.267; H 2.017 2.801 -0.595; H 3.143 2.544 -1.936; H 2.437 0.386 -0.907; H 1.719 -0.776 -2.967; H 1.274 0.769 -3.705; H 2.966 0.423 -3.344; H -0.292 1.124 -1.686"}}, {"species": "BCl2", "name": "boron dichloride", "formula": "BCl2", "spin": "doublet", "⟨S²⟩_in_ωB97M-V": 0.752, "starts_relaxed": {"by the learned potential": 8, "by DFT, until clearly higher": 3}, "in_PBE0-D3(BJ)": {"bonds_to_the_centre": [{"ligand": "Cl", "count": 2, "distances_Å": {"B–Cl": 1.719}, "bond_order": 1.35, "relaxed_force_constant_N_per_m": 373, "ligand's_intrinsic_charge_e": -0.01}], "angles_degrees": {"Cl–B–Cl": [125]}, "centre's_charge_e": {"intrinsic": 0.02, "Bader": 1.42}, "centre's_intrinsic_spin_population": 0.88, "dipole_moment_D": 0.28, "highest_filled_level_eV": -6.45, "orbital_gap_eV": 4.4, "zero_point_energy_kJ_per_mol": 11.9, "entropy_at_298_K_J_per_mol_K": 270, "strongest_harmonic_infrared_bands_[cm⁻¹,km/mol]": [[282, 1], [703, 19], [1008, 388]], "atoms_Å": "B 0.000 0.000 0.000; Cl -1.614 -0.338 0.486; Cl 0.955 -0.980 -1.041"}}, {"species": "NHiPr", "name": "isopropylaminyl radical", "formula": "C3H8N", "smiles": "CC(C)[NH]", "spin": "doublet", "⟨S²⟩_in_ωB97M-V": 0.754}], "run_times": ["search over shapes, conformers and spins, with the learned potential OrbMol-v2, 3 runs (3 to 15 atoms): 9 to 124 s each on 4 vCPUs (AMD EPYC, Intel Xeon).", "PBE0-D3(BJ) relaxations and vibrations, in the DFT code (15 atoms): 106 s on 8 vCPUs (AMD EPYC).", "single points in four functionals, with PBE0's charges and bond orders, in the DFT code (15 atoms): 60 s on 8 vCPUs (AMD EPYC).", "PBE0-D3(BJ) relaxations and vibrations, in the DFT code, 2 runs (3 to 12 atoms): 43 to 58 s each on 4 vCPUs (AMD EPYC, Intel Xeon).", "single points in four functionals, with PBE0's charges and bond orders, in the DFT code, 2 runs (3 to 12 atoms): 13 to 61 s each on 4 vCPUs (AMD EPYC).", "CCSD(T) in a triple-zeta basis, and MP2 in a quadruple-zeta one, in the DFT code (15 atoms): 124 s on 16 vCPUs (AMD EPYC).", "CCSD(T) in a triple-zeta basis, and MP2 in a quadruple-zeta one, in the DFT code (3 atoms): 8 s on 4 vCPUs (AMD EPYC).", "CCSD(T) in a triple-zeta basis, and MP2 in a quadruple-zeta one, in the DFT code (12 atoms): 126 s on 8 vCPUs (AMD EPYC).", "PBE0-D3(BJ) single points of the two unrelaxed fragments, in the DFT code (3 atoms): 6 s on 4 vCPUs (AMD EPYC)."]}